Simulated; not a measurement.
{"formula": "Sr2Au3ZnGe4", "space_group": "P-4m2", "property": "electric field gradients and quadrupole couplings", "method": {"name": "r²SCAN", "program": "dft", "known_error": "These runs use's own PAW data, which differ from the ground state's."}, "notes": ["The gradients are for atoms at rest. Vzz is the tensor's principal value of largest size. A coupling is the size of eQVzz/h, for the isotope's tabulated quadrupole moment Q (Stone, IAEA, INDC(NDS)-0833, 2021). A site's number counts its element's sites in the structure's order.", "Spin–orbit coupling is left out, which can move the gradients at and beside Au. In our tests it moved some heavy elements' by next to nothing, and Bi's in Bi₂Se₃ by over half."], "caution": "Some of these results are doubtful; see the notes after them.", "structure": {"cell": {"a": 4.411, "c": 10.875}, "sites": [["Sr", "2g", 0, 0.5, 0.2473], ["Au", "1a", 0, 0, 0], ["Au", "2g", 0, 0.5, 0.6335], ["Zn", "1b", 0.5, 0.5, 0], ["Ge", "1c", 0.5, 0.5, 0.5], ["Ge", "1d", 0, 0, 0.5], ["Ge", "2g", 0, 0.5, 0.8677]], "relaxed_in": "r²SCAN", "starting_structure": "a calculated one from the Alexandria database"}, "values": {"sites": {"Sr": {"Vzz_1e21_V_per_m2": 2.74, "asymmetry": 0.2, "isotope": "87Sr", "quadrupole_coupling_size_MHz": 20.2, "highest_NQR_line_MHz": 3.36}, "Au1": {"Vzz_1e21_V_per_m2": -8.16, "asymmetry": 0.0, "Vzz_axis": "along c", "isotope": "197Au", "quadrupole_coupling_size_MHz": 108, "highest_NQR_line_MHz": 54.0}, "Au2": {"Vzz_1e21_V_per_m2": -9.71, "asymmetry": 0.01, "Vzz_axis": "along c (towards a neighbouring Ge)", "isotope": "197Au", "quadrupole_coupling_size_MHz": 128, "highest_NQR_line_MHz": 64.2}, "Zn": {"Vzz_1e21_V_per_m2": -2.68, "asymmetry": 0.0, "isotope": "67Zn", "quadrupole_coupling_size_MHz": 7.9, "highest_NQR_line_MHz": 2.37}, "Ge1": {"Vzz_1e21_V_per_m2": -8.51, "asymmetry": 0.0, "isotope": "73Ge", "quadrupole_coupling_size_MHz": 40.3, "highest_NQR_line_MHz": 6.72}, "Ge2": {"Vzz_1e21_V_per_m2": -7.62, "asymmetry": 0.0, "isotope": "73Ge", "quadrupole_coupling_size_MHz": 36.1, "highest_NQR_line_MHz": 6.02}, "Ge3": {"Vzz_1e21_V_per_m2": -1.9, "asymmetry": 0.3, "isotope": "73Ge", "quadrupole_coupling_size_MHz": 8.99, "highest_NQR_line_MHz": 1.49}}}, "ground_state": {"method": "r²SCAN", "program": "dft", "energy_above_hull_meV_per_atom": 13, "magnetic_order": "none"}, "notes_on_the_results": {"notes": ["By Löwdin's projections in the DFT code, Au1's d orbitals hold 9.62 electrons, and dxy + dx²−y² − (dxz + dyz)/2 − dz² is +0.03, with z along the axis of Vzz; Au2's d orbitals hold 9.54 electrons, and dxy + dx²−y² − (dxz + dyz)/2 − dz² is +0.01, with z along the axis of Vzz. These counts move charge from anions to cations, so they compare only between sites with like neighbours, and to about 0.03 electron. A positive imbalance makes Vzz more positive, but uneven p orbitals, which aren't counted, often outweigh it.", "The gradient at Au1 and Au2 is less sure than the known error says. Those of linear gold(I) were 11 to 38% too small, and those of square-planar gold(III) up to 1.9 mm/s off, most of all where the measured one is near zero.", "At Sr, Zn, Ge1, Ge2 and Ge3, a coarser mesh of k-points may change the gradient by up to a quarter, or by 0.04 × 10²¹ V/m² where it is small."]}, "run_times": {"this_property": ["r²SCAN single point with electric field gradients (10 atoms, 1,960 k-points): 2.5 min on 4 vCPUs (Intel Xeon).", "r²SCAN single point with electric field gradients on a coarser k-mesh as a check (10 atoms, 864 k-points): 2.0 min on 4 vCPUs (Intel Xeon).", "r²SCAN single point (10 atoms, 384 k-points): 37 s on 4 vCPUs (AMD EPYC).", "Together these used 20 vCPU-minutes."]}}